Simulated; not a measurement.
{"formula": "CuUSn2S5", "space_group": "Cmc2_1", "property": "relaxed structure and formation energy", "method": {"name": "r²SCAN+rVV10", "program": "dft", "known_error": "On compounds of Pa to Cm in our tests, with or without rVV10, it missed over 50 measured formation enthalpies by 0.07 to 0.08 eV per atom and 147 volumes by 2.2% on average. Its competing phases and elements may have used any of our builds. Put on one zero, their energies agreed within 0.13 meV per atom in nine of ten, but about one magnetic run in fifty ended in another state."}, "notes": ["A learned potential took the relaxation's first steps, and DFT finished it. No distortion of lower symmetry was looked for, except any that an order of spins or orbitals brings, so the crystal may be unstable against one.", "The values with spin–orbit coupling rest on a further run, with no atom moved and the spins started along c. All the others leave it out. With Pa to Cm we haven't tested the coupling's effect on the formation energy against measurement, and it can differ much between functionals and between programs.", "The hull is built from a list of measured and predicted phases of these elements, in the same method. Most of those were relaxed by a learned potential and then loosely by DFT, which in a few left the potential's cell as it was.", "In our tests the cohesive energies of 22 transition metals missed by 0.4 eV per atom on average, and a compound carries its elements' errors in proportion.", "In our tests the cohesive energies of Th to Cm missed by up to 1 eV per atom.", "A label such as Sn1 counts that element's sites, in the structure's order.", "Our list of phases has no other structure of this formula, so none was compared.", "A partly filled 5f shell has several states in r²SCAN, and a calculation can end in one that is up to 0.1 eV per atom above the lowest, with another gap and another ranking of the magnetic orders.", "The moments on uranium are the spins alone, without the orbital moment, which opposes the spin and is usually as large or larger. The real moments on uranium, and their order, may be quite different, or they may vanish.", "Uranium has no stable isotope, so this crystal is radioactive.", "Its gap is called direct or indirect in the zone of the magnetic cell, which is twice as large as the crystal's primitive cell and folds its bands. r²SCAN puts the filled 5f levels of uranium too high and the empty ones too low, so the real gap may be much wider than r²SCAN's.", "r²SCAN+rVV10 can choose the wrong magnetic order, or give one to a crystal that really has none."], "caution": "Some of these results are doubtful; see the notes after them.", "values": {"formation_energy_eV_per_atom": -0.874, "energy_above_hull_meV_per_atom": 64, "cohesive_energy_eV_per_atom": 4.48, "band_gap_eV": 0.08, "gap_is_direct": false, "least_direct_gap_eV": 0.19, "density_g_per_cm3": 5.52, "volume_Å3_per_atom": 23.37, "magnetic_order": "antiferromagnetic", "kind_of_order_is_decided_in_this_method": true, "net_moment_μB_per_formula_unit": 0.0, "formation_energy_with_spin_orbit_eV_per_atom": -0.879, "band_gap_with_spin_orbit_eV": 0.0, "dimensions_of_bonding": 2, "is_polar": true, "nearest_neighbours_Å": {"Cu–S": 2.28, "Sn–S": 2.6, "U–S": 2.61}, "neighbours": {"Cu": "4 S (1 at 2.28, 1 at 2.31 and 2 at 2.32 Å) and 2 U at 3.21 Å [CuS₄ tetrahedron, angles 98 to 117°]", "U": "6 S at 2.61 to 2.66 Å and 2 Cu at 3.21 Å [US₆ octahedron, angles 83 to 98°]", "Sn1": "5 S (2 at 2.68, 1 at 2.74 and 2 at 3.22 Å) [1 more S at 3.42 Å]", "Sn2": "3 S (2 at 2.60 and 1 at 2.82 Å) [SnS₃ trigonal pyramid]", "S1": "1 Cu at 2.28 Å and 4 Sn (2 at 2.60 and 2 at 3.22 Å)", "S2": "1 U at 2.65 Å and 2 Sn at 2.68 Å", "S3": "1 Cu at 2.31 Å and 2 U at 2.61 Å", "S4": "2 U at 2.66 Å and 1 Sn at 2.74 Å", "S5": "2 Cu at 2.32 Å (117° apart), 1 U at 2.62 Å and 1 Sn at 2.82 Å"}, "shortest_distances_of_other_pairs_Å": {"U–Sn": 3.73, "Cu–Cu": 3.96, "U–U": 3.96, "Sn–Sn": 3.96, "Cu–Sn": 3.97}, "lowest_mixture_of_other_formulas": [{"formula": "Cu2U3S7", "space_group": "P6_3", "share_of_atoms": 0.444, "formation_energy_eV_per_atom": -1.477, "structure_is_from": "the Materials Project"}, {"formula": "SnS", "space_group": "Pnma", "share_of_atoms": 0.272, "formation_energy_eV_per_atom": -0.522, "structure_is_from": "the Materials Project"}, {"formula": "Sn2S3", "space_group": "Pnma", "share_of_atoms": 0.185, "formation_energy_eV_per_atom": -0.523, "structure_is_from": "the Materials Project"}, {"formula": "Cu3SnS4", "space_group": "I-42m", "share_of_atoms": 0.099, "formation_energy_eV_per_atom": -0.438, "structure_is_from": "Alexandria"}], "energy_above_that_mixture_meV_per_atom": 64}, "structure": {"cell": {"a": 3.956, "b": 17.716, "c": 12.004}, "sites": [["Cu", "4a", 0, 0.071, 0], ["U", "4a", 0, 0.295, 0.4261], ["Sn", "4a", 0, 0.3784, 0.797], ["Sn", "4a", 0, 0.4138, 0.169], ["S", "4a", 0, 0.0088, 0.1667], ["S", "4a", 0, 0.1456, 0.4429], ["S", "4a", 0, 0.1934, 0.0671], ["S", "4a", 0, 0.2241, 0.781], ["S", "4a", 0, 0.4417, 0.4005]], "relaxed_in": "r²SCAN+rVV10", "before_relaxation": {"source": "a calculated one from the Alexandria database", "space_group": "Cmc2_1", "cell": {"a": 3.948, "b": 18.966, "c": 12.168}, "sites": [["Cu", "4a", 0, 0.0768, 0], ["U", "4a", 0, 0.2991, 0.4172], ["Sn", "4a", 0, 0.3569, 0.7796], ["Sn", "4a", 0, 0.428, 0.1677], ["S", "4a", 0, 0.0188, 0.167], ["S", "4a", 0, 0.1597, 0.4278], ["S", "4a", 0, 0.1934, 0.0589], ["S", "4a", 0, 0.2141, 0.7714], ["S", "4a", 0, 0.4359, 0.3991]]}}, "notes_on_the_results": {"notes": ["The crystal's relaxation moved far from the starting structure.", "Through its 4 S, Cu shares edges with 2 U, and corners with 2 Cu (Cu–S–Cu 117°) and 6 Sn. Through its 6 S, U shares edges with 2 Cu, 2 U and 2 Sn, and a corner with 1 Sn. Through its 5 S, Sn1 shares edges with 2 U and 3 Sn, and corners with 2 Cu and 2 Sn (Sn–S–Sn 150°). Through its 3 S, Sn2 shares an edge with 1 Sn, and corners with 4 Cu, 1 U and 4 Sn (Sn–S–Sn 99 to 150°).", "The strongest bonds, judged by their lengths, form layers, and the shortest contact between those is Sn–S at 3.22 Å.", "The formation energy is relative to fcc Cu, α-U, grey Sn and orthorhombic S₈.", "With spin–orbit coupling any gap is at most 0.05 eV."]}, "run_times": {"relaxation_and_ground_state": ["The learned potential PET-OMat, first guess at the structure, which DFT may not use (18 atoms): 8 s on 4 vCPUs (AMD EPYC).", "r²SCAN+rVV10 single point (18 atoms, 20 k-points, spin-polarised): 70 s on 4 vCPUs (Intel Xeon).", "r²SCAN+rVV10 single point, 10 runs (light settings): from 19 s (18 atoms, 120 k-points) to 2.4 min (36 atoms, 72 k-points, spin-polarised) on 16 vCPUs (Intel Xeon), summing to 11 min.", "r²SCAN+rVV10 relaxation, 3 runs (spin-polarised): from 6.8 min (18 atoms, 240 k-points, 2 steps) to 47 min (36 atoms, 120 k-points, 6 steps) on 16 vCPUs (Intel Xeon), summing to 75 min.", "r²SCAN+rVV10 single point with band energies, 3 runs (36 atoms, spin-polarised): from 1.9 min (40 k-points, bands at 13 k-points) to 6.5 min (120 k-points, bands at 108 k-points) on 16 vCPUs (Intel Xeon), summing to 12 min.", "r²SCAN+rVV10+SOC single point with band energies (36 atoms, 40 k-points, bands at 13 k-points): 5.9 min on 16 vCPUs (Intel Xeon).", "Together these used 28 vCPU-hours."]}}